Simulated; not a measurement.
{"what": "Decomposition of Sc(Me-amd)3 in the gas", "formula": "ScC12H27N6", "abbreviations": {"HMe-amd": "N,N'-dimethylacetamidine, C4H10N2", "Me-amd": "N,N'-dimethylacetamidinate, C4H9N2"}, "about": "The first step by which one uncharged molecule falls into two, in the gas, which competes with atomic layer deposition. Routes of several steps, chains of radicals, reactions between molecules and those on surfaces weren't searched, and any of them can be far faster. The molecule is a precursor, a co-reactant or a possible by-product of a cycle that deposits a conductor, and may never have been made. Formulas show which atoms are joined, and no multiple bonds.", "method": {"program": "The DFT code, in Gaussian basis sets, with all electrons and scalar relativity (X2C), but for the values that are marked as in plane waves.", "search": "The learned potential OrbMol-v2 searched each species' shapes, conformers and spins. It also ranked the breaking of every bond outside a ring, and the usual eliminations, in which an atom or group moves through a ring of up to six to another that then leaves. It sought the saddles of up to six with low products. DFT followed the loss of each ligand from a metal, and what the potential found likeliest of the rest. Retro-ene steps, those that break two bonds of a ring, and most within one alkyl group weren't searched.", "structures": "The lowest few forms of each low spin, and the saddles, were relaxed in PBE0-D3(BJ), which also gave the harmonic vibrations. That used x2c-TZVPPall on C and H, and the energies' basis on other atoms.", "energies": "Single points on those structures, each with a search for lower electronic states, in x2c-TZVPPall (quadruple zeta from K on) with added diffuse functions, and with no counterpoise correction. Open shells are unrestricted, and so is a singlet where that lowers it. Each species has the spin that is lowest in ωB97M-V, which is the main method, and a saddle has the molecule's. ωB97M(2) is a double hybrid, which can fail badly for a partly filled d shell.", "plane_waves": "Four functionals that are used on metals' surfaces are shown for comparison, and enter no rate. They are PAW single points on the same structures and spins, with 10 Å or more between periodic images, and cutoffs centred on 510 or 570 eV. RPBE has no dispersion, and optB88-vdW is close kin to rev-vdW-DF2, so their agreement shows little.", "thermal_terms": "An ideal gas of rigid rotors with unscaled harmonic vibrations, in one conformer. The entropy of modes under about 100 cm⁻¹ is damped by Grimme's formula. All the methods share these terms, and the spin–orbit shift.", "charges_and_bond_orders": "Intrinsic charges come from the DFT code's own form of intrinsic atomic orbitals, and bond orders are Wiberg–Mayer indices in similar orbitals.", "rates": "A channel with a saddle has transition-state theory's rate, with no tunnelling. One without is a rough ceiling, as no path was calculated: the equilibrium constant, times the rate at which its products would rejoin at every collision of hard spheres 5 Å across. That ceiling and kT/h cap every channel. A barrier to rejoining, a change of spin or the need to line up can make the real rate lower by powers of ten. Each is then slowed to 100 Pa of N2 by Lindemann and Hinshelwood's formula, with strong collisions and harmonic states. They're forward rates alone, and an error of 10 kJ/mol changes one 8-fold at 300 °C. The shared entropies' error can be tenfold too, and isn't in the spread."}, "check_against_measurements": "A check on 9 measured activation energies (of β-hydride elimination from alkyls of B, Al and Ga, and of the decay of SiH4, Si2H6 and GeH4) missed its marks, as only 5 gave a saddle in PBE0. With ωB97M-V added for such saddles, 9 of the same cases give one, and ωB97M-V is off by a mean of 10 kJ/mol (6.3%), and most on Si2H6, whose saddle lies under its products. Its changes between like molecules are 83% off, and too few are clear for a verdict. On 36 measured main-group bond enthalpies (nearly all to H, halogens or alkyls, and none of them to Ga or In), ωB97M-V is off by a mean of 10 kJ/mol (3.1%), and passes the marks that were set beforehand. On 30 measured transition metals' bond enthalpies (nearly all to F, Cl or methyl, and none of them to Zr or Hf), ωB97M-V is off by a mean of 18 kJ/mol (4.8%), and passes the marks that were set beforehand. Those had too few cases like this molecule's fastest channel to check it. Against 5 measured rates of silanes' and aluminium alkyls' eliminations at high pressure, the rates were off by a mean factor of 18.1 in ωB97M-V, 19.8 in PBE0-D3(BJ) and 86.0 in r²SCAN-D4. As free-energy barriers, in ωB97M-V, 8 differences between them of over 0.2 eV (0.68 on average) were 29% off, and 100% had the right sign. So ωB97M-V missed our pass mark (tenfold, with differences under 50% off and 85% right in sign). No transition metal's rate was checked, nor the slowing at low pressure.", "searched": {"starts_of_the_molecule": 36, "channels_ranked_by_the_learned_potential": 10, "saddles_sought": 4, "saddles_that_it_found": 3}, "channels": [{"reaction": "Sc(Me-amd)3 → Sc(CH3NC(CH2)NCH3)(Me-amd) + HMe-amd", "how": "H moves from C to N through a ring of 6 atoms, and the bond between that N and Sc breaks", "products_less_the_molecule": {"enthalpy_at_298_K_kJ_per_mol": {"ωB97M-V": 272.9, "PBE0-D3(BJ)": 263.8, "r²SCAN-D4": 263.7, "ωB97M(2)": 276.0}, "agreement": "They agree on its sign, and span 12 kJ/mol, or 5% of ωB97M-V's.", "the_same_in_plane_waves": {"rev-vdW-DF2": 248.5, "r²SCAN+rVV10": 265.4, "optB88-vdW": 261.5, "RPBE": 203.4}, "PBE0-D3(BJ)_entropy_at_298_K_and_1_bar_J_per_mol_K": 153}, "saddle": {"notes": "It's the lowest of 24 tries with the learned potential, refined in PBE0-D3(BJ). It was followed downhill to both sides in PBE0-D3(BJ). In ωB97M-V's enthalpy it lies below the separate products.", "over_the_molecule": {"enthalpy_at_298_K_kJ_per_mol": {"ωB97M-V": 173.1, "PBE0-D3(BJ)": 158.9, "r²SCAN-D4": 152.7, "ωB97M(2)": 172.9}, "agreement": "They agree on its sign, and span 20 kJ/mol, or 12% of ωB97M-V's.", "the_same_in_plane_waves": {"rev-vdW-DF2": 143.1, "r²SCAN+rVV10": 150.2, "optB88-vdW": 148.8, "RPBE": 174.9}, "PBE0-D3(BJ)_entropy_at_298_K_and_1_bar_J_per_mol_K": -44}, "in_PBE0-D3(BJ)": {"imaginary_wavenumber_cm⁻¹": 578, "breaking": [{"bond": "C–H", "length_Å": 1.663, "PBE0_order": 0.27}, {"bond": "Sc–N", "length_Å": 2.587, "PBE0_order": 0.15}], "forming": [{"bond": "N–H", "length_Å": 1.167, "PBE0_order": 0.56}], "atoms_Å": "Sc 0.000 0.000 0.000; C -0.644 2.148 2.559; H -1.437 2.901 2.648; H 0.275 2.676 2.304; H -0.496 1.704 3.551; N -0.921 1.175 1.540; C -1.913 0.298 1.676; C -2.815 0.311 2.873; H -3.723 -0.262 2.703; H -2.293 -0.123 3.730; H -3.081 1.333 3.141; N -2.003 -0.596 0.703; C -2.949 -1.674 0.763; H -2.773 -2.345 -0.079; H -3.989 -1.331 0.688; H -2.864 -2.278 1.675; C 2.815 0.915 -1.349; H 2.452 0.717 -2.370; H 2.737 1.990 -1.175; H 3.881 0.656 -1.334; N 2.080 0.215 -0.336; C 2.065 -1.143 -0.372; C 2.501 -1.901 -1.481; H 0.993 -1.478 -2.039; H 3.265 -1.478 -2.121; H 2.555 -2.978 -1.367; N 1.212 -1.612 0.580; C 0.983 -3.024 0.681; H 1.903 -3.564 0.936; H 0.260 -3.214 1.477; H 0.590 -3.486 -0.237; C -0.694 -2.588 -2.681; H -0.080 -3.387 -2.267; H -0.669 -2.688 -3.771; H -1.723 -2.739 -2.345; N -0.152 -1.332 -2.212; C -0.662 -0.166 -2.688; C -1.530 -0.173 -3.906; H -1.017 -0.660 -4.737; H -1.814 0.832 -4.204; H -2.441 -0.744 -3.712; N -0.387 0.897 -1.995; C -0.751 2.220 -2.435; H -0.307 2.949 -1.758; H -0.381 2.441 -3.441; H -1.835 2.381 -2.424"}}, "ceiling_on_the_forward_rate_at_300_°C": {"log10_per_s_in_100_Pa_of_N2": {"ωB97M-V": -6.6, "PBE0-D3(BJ)": -5.7, "r²SCAN-D4": -5.7, "ωB97M(2)": -6.8}, "in_ωB97M-V": {"at_high_pressure": {"log10_per_s": -6.6, "Arrhenius_energy_kJ_per_mol": 280, "log10_of_the_prefactor_per_s": 19.0}, "log10_of_the_share_of_10_Pa_of_this_reactant_that_this_step_alone_would_split_at_equilibrium": -6.1}}}, {"reaction": "Sc(Me-amd)3 → Sc(CH3NC(CH3)NCH2)(Me-amd) + HMe-amd", "how": "H moves from C to N, in a form in which a ligand has partly or wholly let go of the metal", "products_less_the_molecule": {"enthalpy_at_298_K_kJ_per_mol": {"ωB97M-V": 298.7, "PBE0-D3(BJ)": 288.2, "r²SCAN-D4": 284.6, "ωB97M(2)": 303.4}, "agreement": "They agree on its sign, and span 19 kJ/mol, or 6% of ωB97M-V's.", "the_same_in_plane_waves": {"rev-vdW-DF2": 267.5, "r²SCAN+rVV10": 285.4, "optB88-vdW": 281.0, "RPBE": 223.8}, "PBE0-D3(BJ)_entropy_at_298_K_and_1_bar_J_per_mol_K": 164}, "saddle": {"notes": "It's the lowest of 24 tries with the learned potential, refined in PBE0-D3(BJ). Only the potential's own saddle, which lies close by, was followed downhill to both sides. At the saddle these bonds of the molecule are already open: Sc–N (3.12 Å). So it may join an isomer of the molecule to a complex of the products. The opening's own barrier wasn't calculated, which makes the rate a ceiling for this route, and another molecule's saddle may be of another kind. In ωB97M-V's enthalpy it lies below the separate products.", "over_the_molecule": {"enthalpy_at_298_K_kJ_per_mol": {"ωB97M-V": 212.3, "PBE0-D3(BJ)": 188.7, "r²SCAN-D4": 178.6, "ωB97M(2)": 212.9}, "agreement": "They agree on its sign, and span 34 kJ/mol, or 16% of ωB97M-V's.", "the_same_in_plane_waves": {"rev-vdW-DF2": 166.7, "r²SCAN+rVV10": 177.6, "optB88-vdW": 173.4, "RPBE": 179.3}, "PBE0-D3(BJ)_entropy_at_298_K_and_1_bar_J_per_mol_K": -28}, "in_PBE0-D3(BJ)": {"imaginary_wavenumber_cm⁻¹": 837, "breaking": [{"bond": "C–H", "length_Å": 1.593, "PBE0_order": 0.34}, {"bond": "Sc–N", "length_Å": 3.115, "PBE0_order": 0.04}], "forming": [{"bond": "N–H", "length_Å": 1.2, "PBE0_order": 0.51}], "atoms_Å": "Sc 0.000 0.000 0.000; C -1.342 2.916 1.249; H -2.363 3.286 1.087; H -0.690 3.466 0.570; H -1.054 3.188 2.273; N -1.214 1.515 0.979; C -1.863 0.605 1.691; C -2.760 0.982 2.831; H -3.318 0.131 3.213; H -2.168 1.406 3.646; H -3.463 1.754 2.513; N -1.622 -0.644 1.319; C -2.128 -1.769 2.051; H -1.681 -2.679 1.649; H -3.216 -1.878 1.963; H -1.883 -1.740 3.120; C 2.058 1.300 -0.644; H 2.679 1.158 -1.539; H 0.785 1.762 -1.483; H 2.391 2.192 -0.110; N 2.016 0.165 0.233; C 2.163 -1.079 -0.232; C 3.244 -1.466 -1.197; H 2.831 -1.666 -2.190; H 3.987 -0.675 -1.279; H 3.734 -2.382 -0.861; N 1.185 -1.891 0.135; C 1.226 -3.288 -0.193; H 2.025 -3.814 0.345; H 0.284 -3.755 0.099; H 1.372 -3.482 -1.264; C -1.321 -1.273 -2.557; H -1.276 -2.045 -1.786; H -0.824 -1.681 -3.446; H -2.380 -1.129 -2.803; N -0.692 -0.075 -2.059; C -0.624 0.998 -2.826; C -1.227 1.001 -4.196; H -0.756 0.234 -4.816; H -1.121 1.961 -4.693; H -2.289 0.753 -4.139; N -0.003 2.058 -2.339; C 0.214 3.273 -3.072; H 0.831 3.929 -2.456; H 0.743 3.128 -4.022; H -0.719 3.806 -3.279"}}, "ceiling_on_the_forward_rate_at_300_°C": {"log10_per_s_in_100_Pa_of_N2": {"ωB97M-V": -8.3, "PBE0-D3(BJ)": -7.4, "r²SCAN-D4": -7.1, "ωB97M(2)": -8.8}, "in_ωB97M-V": {"at_high_pressure": {"log10_per_s": -8.3, "Arrhenius_energy_kJ_per_mol": 306, "log10_of_the_prefactor_per_s": 19.6}, "log10_of_the_share_of_10_Pa_of_this_reactant_that_this_step_alone_would_split_at_equilibrium": -7.0}}}, {"reaction": "Sc(Me-amd)3 → Sc(Me-amd)2(CH3) + CH3NCNCH3", "how": "C moves from C to Sc, in a form in which a ligand has partly or wholly let go of the metal", "products_less_the_molecule": {"enthalpy_at_298_K_kJ_per_mol": {"ωB97M-V": 277.3, "PBE0-D3(BJ)": 275.4, "r²SCAN-D4": 265.6, "ωB97M(2)": 282.7}, "agreement": "They agree on its sign, and span 17 kJ/mol, or 6% of ωB97M-V's.", "the_same_in_plane_waves": {"rev-vdW-DF2": 255.4, "r²SCAN+rVV10": 270.0, "optB88-vdW": 257.8, "RPBE": 187.9}, "PBE0-D3(BJ)_entropy_at_298_K_and_1_bar_J_per_mol_K": 218}, "saddle": {"notes": "It's the lowest of 32 tries with the learned potential, refined in PBE0-D3(BJ). Only the potential's own saddle, which lies close by, was followed downhill to both sides. At the saddle these bonds of the molecule are already open: Sc–N (3.91 Å). So it may join an isomer of the molecule to a complex of the products. The opening's own barrier wasn't calculated, which makes the rate a ceiling for this route, and another molecule's saddle may be of another kind. In ωB97M-V's enthalpy it lies below the separate products.", "over_the_molecule": {"enthalpy_at_298_K_kJ_per_mol": {"ωB97M-V": 249.2, "PBE0-D3(BJ)": 247.0, "r²SCAN-D4": 230.6, "ωB97M(2)": 250.8}, "agreement": "They agree on its sign, and span 20 kJ/mol, or 8% of ωB97M-V's.", "the_same_in_plane_waves": {"rev-vdW-DF2": 222.1, "r²SCAN+rVV10": 231.5, "optB88-vdW": 218.2, "RPBE": 219.1}, "PBE0-D3(BJ)_entropy_at_298_K_and_1_bar_J_per_mol_K": 19}, "in_PBE0-D3(BJ)": {"imaginary_wavenumber_cm⁻¹": 294, "breaking": [{"bond": "C–C", "length_Å": 2.362, "PBE0_order": 0.23}, {"bond": "Sc–N", "length_Å": 2.188, "PBE0_order": 0.37}], "forming": [{"bond": "Sc–C", "length_Å": 2.308, "PBE0_order": 0.47}], "atoms_Å": "Sc 0.000 0.000 0.000; C 0.399 -1.672 3.019; H 1.039 -1.270 3.815; H 0.993 -2.408 2.475; H -0.423 -2.217 3.500; N -0.051 -0.671 2.098; C -0.763 0.376 2.472; C -1.213 0.633 3.878; H -2.303 0.687 3.915; H -0.877 -0.139 4.566; H -0.836 1.599 4.220; N -1.059 1.206 1.479; C -1.843 2.384 1.696; H -1.989 2.893 0.743; H -1.364 3.100 2.378; H -2.841 2.168 2.102; C 2.122 -2.595 -0.811; H 2.574 -3.069 0.071; H 1.243 -3.184 -1.076; H 2.835 -2.695 -1.639; N 1.717 -1.238 -0.586; C 2.569 -0.303 -0.197; C 4.028 -0.548 0.042; H 4.232 -0.538 1.116; H 4.353 -1.504 -0.361; H 4.626 0.248 -0.404; N 2.014 0.882 0.012; C 2.769 1.970 0.560; H 3.585 2.298 -0.098; H 2.107 2.826 0.701; H 3.213 1.742 1.538; C -2.404 -0.899 -4.053; H -2.791 -0.589 -5.024; H -3.172 -1.499 -3.562; H -1.522 -1.524 -4.211; N -2.113 0.265 -3.277; C -1.335 0.505 -2.380; C -1.544 -1.398 -0.994; H -2.621 -1.222 -0.971; H -1.304 -1.972 -0.079; H -1.306 -2.060 -1.828; N -0.563 1.242 -1.711; C 0.035 2.411 -2.340; H -0.514 3.310 -2.050; H 1.064 2.504 -1.996; H 0.020 2.333 -3.429"}}, "ceiling_on_the_forward_rate_at_300_°C": {"log10_per_s_in_100_Pa_of_N2": {"ωB97M-V": -8.6, "PBE0-D3(BJ)": -8.4, "r²SCAN-D4": -6.9, "ωB97M(2)": -8.8}, "in_ωB97M-V": {"at_high_pressure": {"log10_per_s": -8.6, "Arrhenius_energy_kJ_per_mol": 255, "log10_of_the_prefactor_per_s": 14.6}, "log10_of_the_share_of_10_Pa_of_this_reactant_that_this_step_alone_would_split_at_equilibrium": -4.9}}}, {"reaction": "Sc(Me-amd)3 → Sc(CH3NC(CH3)NCH2)(Me-amd)2 + H", "how": "a covalent bond breaks", "products_less_the_molecule": {"enthalpy_at_298_K_kJ_per_mol": {"ωB97M-V": 356.8, "PBE0-D3(BJ)": 340.3, "r²SCAN-D4": 334.4, "ωB97M(2)": 360.8}, "agreement": "They agree on its sign, and span 26 kJ/mol, or 7% of ωB97M-V's.", "the_same_in_plane_waves": {"rev-vdW-DF2": 340.8, "r²SCAN+rVV10": 334.3, "optB88-vdW": 338.6, "RPBE": 324.2}, "PBE0-D3(BJ)_entropy_at_298_K_and_1_bar_J_per_mol_K": 117}, "ceiling_on_the_forward_rate_at_300_°C": {"log10_per_s_in_100_Pa_of_N2": {"ωB97M-V": -15.6, "PBE0-D3(BJ)": -14.0, "r²SCAN-D4": -13.5, "ωB97M(2)": -15.9}, "in_ωB97M-V": {"at_high_pressure": {"log10_per_s": -15.6, "Arrhenius_energy_kJ_per_mol": 362, "log10_of_the_prefactor_per_s": 17.5}, "log10_of_the_share_of_10_Pa_of_this_reactant_that_this_step_alone_would_split_at_equilibrium": -11.0}}}, {"reaction": "Sc(Me-amd)3 → Sc(Me-amd)2 + Me-amd", "how": "a ligand leaves the metal", "products_less_the_molecule": {"enthalpy_at_298_K_kJ_per_mol": {"ωB97M-V": 453.4, "PBE0-D3(BJ)": 436.9, "r²SCAN-D4": 430.5, "ωB97M(2)": 465.4}, "agreement": "They agree on its sign, and span 35 kJ/mol, or 8% of ωB97M-V's.", "the_same_in_plane_waves": {"rev-vdW-DF2": 426.5, "r²SCAN+rVV10": 430.7, "optB88-vdW": 433.7, "RPBE": 372.0}, "PBE0-D3(BJ)_entropy_at_298_K_and_1_bar_J_per_mol_K": 198}, "ceiling_on_the_forward_rate_at_300_°C": {"log10_per_s_in_100_Pa_of_N2": {"ωB97M-V": -21.0, "PBE0-D3(BJ)": -19.5, "r²SCAN-D4": -18.9, "ωB97M(2)": -22.1}, "in_ωB97M-V": {"at_high_pressure": {"log10_per_s": -21.0, "Arrhenius_energy_kJ_per_mol": 455, "log10_of_the_prefactor_per_s": 20.5}, "log10_of_the_share_of_10_Pa_of_this_reactant_that_this_step_alone_would_split_at_equilibrium": -13.3}}}, {"reaction": "Sc(Me-amd)3 → ScH(Me-amd)2 + CH3NC(CH3)NCH2", "how": "an elimination", "products_less_the_molecule": {"enthalpy_at_298_K_kJ_per_mol": {"ωB97M-V": 315.0, "PBE0-D3(BJ)": 326.0, "r²SCAN-D4": 322.9, "ωB97M(2)": 322.3}, "agreement": "They agree on its sign, and span 11 kJ/mol, or 4% of ωB97M-V's.", "the_same_in_plane_waves": {"rev-vdW-DF2": 301.8, "r²SCAN+rVV10": 324.7, "optB88-vdW": 306.0, "RPBE": 250.4}, "PBE0-D3(BJ)_entropy_at_298_K_and_1_bar_J_per_mol_K": 193}, "saddle": "In 24 tries the learned potential found no saddle that joins these, which doesn't show that there is none. It has no rate."}], "these_channels_together": {"conditions": "10 Pa of the vapour in 100 Pa of N2. In ωB97M-V at 300 °C the fastest is Sc(Me-amd)3 → Sc(CH3NC(CH2)NCH3)(Me-amd) + HMe-amd, which has only a ceiling. It's for single molecules, with no oligomer counted.", "fastest_of_them_at_300_°C": "the same in every method", "log10_of_the_ceiling_on_the_forward_rate_per_s": {"100 °C": {"ωB97M-V": -20.1, "PBE0-D3(BJ)": -18.9, "r²SCAN-D4": -18.3, "ωB97M(2)": -20.5}, "200 °C": {"ωB97M-V": -11.9, "PBE0-D3(BJ)": -10.9, "r²SCAN-D4": -10.8, "ωB97M(2)": -12.3}, "300 °C": {"ωB97M-V": -6.6, "PBE0-D3(BJ)": -5.7, "r²SCAN-D4": -5.7, "ωB97M(2)": -6.8}, "400 °C": {"ωB97M-V": -2.8, "PBE0-D3(BJ)": -2.0, "r²SCAN-D4": -2.0, "ωB97M(2)": -3.0}}, "spread_across_methods_in_powers_of_ten": {"100 °C": 2.3, "200 °C": 1.5, "300 °C": 1.2, "400 °C": 1.0}, "°C_at_which_the_ceiling_on_the_forward_rate_reaches_0.01_per_s": {"ωB97M-V": 430, "PBE0-D3(BJ)": 400, "r²SCAN-D4": 400, "ωB97M(2)": 430}, "°C_at_which_Sc(Me-amd)3 → Sc(CH3NC(CH2)NCH3)(Me-amd) + HMe-amd_alone_would_split_1%_of_10_Pa_of_its_reactant_at_equilibrium": {"ωB97M-V": 565, "PBE0-D3(BJ)": 540, "r²SCAN-D4": 540, "ωB97M(2)": 575}}, "species": [{"species": "Sc(Me-amd)3", "spin_in_ωB97M-V": "singlet", "in_PBE0-D3(BJ)": {"ligands": [{"ligand": "Me-amd", "count": 3, "distances_Å": {"Sc–N": [2.188, 2.191]}, "summed_bond_order": 0.84, "intrinsic_charge_e": -0.46}], "centre's_charge_e": {"intrinsic": 1.37, "Bader": 2.11}, "dipole_moment_D": 0.03, "highest_filled_level_eV": -5.36, "orbital_gap_eV": 5.06, "zero_point_energy_kJ_per_mol": 1028.9, "entropy_at_298_K_J_per_mol_K": 743, "atoms_Å": "Sc 0.000 0.000 0.000; C 0.189 2.251 2.633; H -0.511 3.095 2.703; H 1.113 2.634 2.200; H 0.420 1.937 3.660; N -0.302 1.182 1.817; C -1.395 0.508 2.142; C -2.181 0.828 3.379; H -3.055 0.192 3.489; H -1.548 0.712 4.261; H -2.505 1.871 3.357; N -1.714 -0.452 1.289; C -2.864 -1.289 1.460; H -2.930 -1.971 0.612; H -3.806 -0.726 1.491; H -2.818 -1.906 2.367; C 3.158 1.190 -0.786; H 3.762 0.764 -1.598; H 2.671 2.080 -1.187; H 3.850 1.527 -0.003; N 2.152 0.292 -0.302; C 2.439 -0.894 0.210; C 3.830 -1.435 0.347; H 3.915 -2.387 -0.181; H 4.580 -0.750 -0.040; H 4.047 -1.636 1.399; N 1.379 -1.585 0.604; C 1.508 -2.886 1.186; H 2.128 -2.893 2.093; H 0.520 -3.248 1.472; H 1.937 -3.626 0.496; C -0.905 -1.976 -2.704; H -0.536 -2.842 -2.155; H -0.359 -1.941 -3.656; H -1.960 -2.168 -2.944; N -0.717 -0.802 -1.906; C -1.033 0.402 -2.360; C -1.609 0.603 -3.730; H -0.902 0.253 -4.485; H -1.844 1.646 -3.929; H -2.517 0.008 -3.845; N -0.788 1.382 -1.506; C -1.058 2.756 -1.808; H -0.804 3.362 -0.938; H -0.466 3.138 -2.651; H -2.115 2.949 -2.034"}}, {"species": "Sc(Me-amd)2", "spin_in_ωB97M-V": "doublet", "spins_relaxed_in_DFT": ["doublet"], "in_PBE0-D3(BJ)": {"ligands": [{"ligand": "Me-amd", "count": 2, "distances_Å": {"Sc–N": [2.171, 2.177]}, "summed_bond_order": 0.83, "intrinsic_charge_e": -0.47}], "centre's_charge_e": {"intrinsic": 0.94, "Bader": 1.55}, "atoms_Å": "Sc 0.000 0.000 0.000; C -1.491 2.429 -1.986; H -1.752 2.996 -1.093; H -0.885 3.088 -2.621; H -2.426 2.226 -2.524; N -0.798 1.234 -1.598; C -0.368 0.374 -2.518; C -0.597 0.624 -3.978; H -0.128 1.566 -4.271; H -0.200 -0.173 -4.602; H -1.666 0.726 -4.175; N 0.264 -0.693 -2.047; C 0.784 -1.710 -2.917; H 0.006 -2.204 -3.512; H 1.258 -2.482 -2.310; H 1.546 -1.334 -3.610; C 1.625 -2.573 1.667; H 2.588 -2.408 2.165; H 1.067 -3.312 2.256; H 1.839 -3.033 0.702; N 0.891 -1.359 1.449; C 0.498 -0.588 2.454; C 0.773 -0.901 3.894; H 1.312 -1.835 4.019; H 1.357 -0.095 4.343; H -0.167 -0.958 4.447; N -0.169 0.509 2.104; C -0.648 1.420 3.103; H 0.158 1.850 3.712; H -1.158 2.250 2.615; H -1.368 0.959 3.793"}}, {"species": "Me-amd", "spin_in_ωB97M-V": "doublet", "in_PBE0-D3(BJ)": {"bond_lengths_Å": {"C–H": [1.09, 1.1], "C–N": [1.32, 1.33, 1.43], "C–C": [1.5]}, "atoms_Å": "C 0.000 0.000 0.000; H -0.305 0.853 -0.605; H 0.643 0.364 0.812; H -0.892 -0.425 0.479; N 0.674 -0.959 -0.820; C 1.104 -2.068 -0.248; C 0.920 -2.362 1.213; H -0.140 -2.379 1.479; H 1.360 -3.327 1.449; H 1.391 -1.594 1.831; N 1.739 -3.004 -0.951; C 1.951 -2.793 -2.351; H 1.500 -3.632 -2.890; H 1.565 -1.849 -2.737; H 3.027 -2.865 -2.543"}}, {"species": "Sc(CH3NC(CH3)NCH2)(Me-amd)2", "spin_in_ωB97M-V": "doublet", "spins_relaxed_in_DFT": ["doublet"], "in_PBE0-D3(BJ)": {"ligands": [{"ligand": "CH3NC(CH3)NCH2", "count": 1, "distances_Å": {"Sc–N": [2.183, 2.244]}, "summed_bond_order": 0.78, "intrinsic_charge_e": -0.49}, {"ligand": "Me-amd", "count": 2, "distances_Å": {"Sc–N": [2.178, 2.183]}, "summed_bond_order": 0.87, "intrinsic_charge_e": -0.44}], "centre's_charge_e": {"intrinsic": 1.37, "Bader": 2.1}, "atoms_Å": "Sc 0.000 0.000 0.000; C 0.524 2.210 2.539; H 1.401 2.656 2.092; H 0.162 2.585 3.490; N -0.072 1.209 1.889; C -1.165 0.561 2.314; C -1.839 0.918 3.596; H -2.706 0.293 3.791; H -1.138 0.817 4.430; H -2.157 1.964 3.576; N -1.558 -0.395 1.477; C -2.719 -1.195 1.731; H -2.865 -1.882 0.897; H -3.635 -0.598 1.824; H -2.627 -1.800 2.642; C 3.076 1.361 -0.668; H 3.897 1.015 -1.309; H 2.570 2.164 -1.205; H 3.524 1.804 0.231; N 2.125 0.327 -0.381; C 2.442 -0.743 0.331; C 3.816 -1.010 0.864; H 4.065 -2.067 0.771; H 4.572 -0.419 0.350; H 3.851 -0.760 1.927; N 1.417 -1.547 0.583; C 1.566 -2.700 1.423; H 1.997 -2.467 2.406; H 0.584 -3.139 1.599; H 2.191 -3.478 0.967; C -1.065 -1.761 -2.760; H -0.787 -2.681 -2.245; H -0.440 -1.695 -3.661; H -2.105 -1.876 -3.092; N -0.885 -0.654 -1.868; C -1.069 0.597 -2.275; C -1.497 0.916 -3.675; H -0.709 0.632 -4.376; H -1.713 1.973 -3.807; H -2.383 0.336 -3.939; N -0.818 1.510 -1.352; C -0.905 2.917 -1.611; H -0.642 3.457 -0.700; H -0.220 3.257 -2.399; H -1.917 3.237 -1.891"}}, {"species": "H", "spin_in_ωB97M-V": "doublet"}, {"species": "Sc(CH3NC(CH2)NCH3)(Me-amd)", "spin_in_ωB97M-V": "singlet", "in_PBE0-D3(BJ)": {"ligands": [{"ligand": "CH3NC(CH2)NCH3", "count": 1, "distances_Å": {"Sc–N": [1.975, 1.976]}, "summed_bond_order": 1.67, "intrinsic_charge_e": -0.89}, {"ligand": "Me-amd", "count": 1, "distances_Å": {"Sc–N": [2.158, 2.161]}, "summed_bond_order": 0.9, "intrinsic_charge_e": -0.43}], "centre's_charge_e": {"intrinsic": 1.32, "Bader": 2.0}, "atoms_Å": "Sc 0.000 0.000 0.000; C 0.439 -3.391 1.584; H 1.392 -3.698 1.986; H -0.384 -4.085 1.651; C 0.282 -2.175 1.016; N -0.919 -1.686 0.466; C -2.065 -2.538 0.510; H -1.899 -3.479 -0.032; H -2.342 -2.803 1.538; H -2.917 -2.032 0.052; N 1.293 -1.204 0.883; C 2.591 -1.525 1.387; H 2.575 -1.733 2.465; H 3.017 -2.409 0.895; H 3.268 -0.686 1.217; C 0.308 1.341 -3.179; H 0.601 0.364 -3.563; H 1.118 2.041 -3.420; H -0.579 1.658 -3.741; N 0.064 1.238 -1.767; C -0.303 2.305 -1.059; C -0.475 3.643 -1.709; H -0.787 4.408 -1.005; H 0.464 3.952 -2.173; H -1.215 3.574 -2.508; N -0.499 2.089 0.239; C -0.897 3.143 1.134; H -0.164 3.955 1.186; H -0.993 2.733 2.139; H -1.867 3.580 0.870"}}, {"species": "HMe-amd", "spin_in_ωB97M-V": "singlet", "in_PBE0-D3(BJ)": {"bond_lengths_Å": {"C–H": [1.09, 1.1], "C–N": [1.27, 1.37, 1.44], "C–C": [1.5], "N–H": [1.0]}, "atoms_Å": "C 0.000 0.000 0.000; H 0.200 0.490 -0.953; H -0.749 0.607 0.527; H -0.468 -0.968 -0.223; N 1.232 -0.131 0.734; C 1.192 -0.668 1.888; C -0.049 -1.161 2.576; H 0.160 -1.574 3.563; H -0.527 -1.937 1.976; H -0.771 -0.349 2.683; N 2.356 -0.861 2.578; H 2.276 -1.028 3.563; C 3.595 -0.322 2.087; H 3.803 -0.719 1.093; H 3.566 0.769 2.000; H 4.399 -0.611 2.762"}}, {"species": "Sc(Me-amd)2(CH3)", "spin_in_ωB97M-V": "singlet", "in_PBE0-D3(BJ)": {"ligands": [{"ligand": "CH3", "count": 1, "distances_Å": {"Sc–C": [2.198]}, "summed_bond_order": 0.77, "intrinsic_charge_e": -0.51}, {"ligand": "Me-amd", "count": 2, "distances_Å": {"Sc–N": [2.169, 2.177]}, "summed_bond_order": 0.89, "intrinsic_charge_e": -0.44}], "centre's_charge_e": {"intrinsic": 1.38, "Bader": 2.04}, "atoms_Å": "Sc 0.000 0.000 0.000; C 0.994 1.820 -0.727; H 1.635 1.618 -1.595; H 1.632 2.277 0.041; H 0.268 2.584 -1.034; C -1.470 0.833 3.017; H -0.487 0.789 3.488; H -1.853 1.851 3.167; H -2.125 0.150 3.573; N -1.344 0.483 1.632; C -2.406 0.413 0.839; C -3.785 0.700 1.348; H -4.531 0.670 0.559; H -4.057 -0.030 2.115; H -3.811 1.683 1.822; N -2.136 0.070 -0.411; C -3.160 -0.073 -1.407; H -2.700 -0.391 -2.343; H -3.910 -0.830 -1.145; H -3.690 0.864 -1.615; C 0.546 -2.496 -2.339; H -0.220 -2.049 -2.973; H 0.261 -3.544 -2.178; H 1.480 -2.496 -2.915; N 0.642 -1.750 -1.119; C 1.475 -2.114 -0.152; C 2.356 -3.318 -0.288; H 2.965 -3.233 -1.190; H 3.012 -3.447 0.569; H 1.744 -4.215 -0.400; N 1.451 -1.332 0.918; C 2.271 -1.578 2.069; H 3.345 -1.518 1.851; H 2.079 -2.554 2.532; H 2.058 -0.820 2.823"}}, {"species": "CH3NCNCH3", "spin_in_ωB97M-V": "singlet", "in_PBE0-D3(BJ)": {"bond_lengths_Å": {"C–H": [1.09], "C–N": [1.21, 1.44]}, "atoms_Å": "C 0.000 0.000 0.000; H 0.836 -0.101 0.694; H -0.119 1.063 -0.217; H -0.908 -0.365 0.488; N 0.309 -0.707 -1.219; C -0.330 -1.608 -1.723; N -0.828 -2.584 -2.246; C -1.833 -2.596 -3.281; H -2.715 -3.130 -2.923; H -1.450 -3.139 -4.146; H -2.132 -1.594 -3.599"}}, {"species": "Sc(CH3NC(CH3)NCH2)(Me-amd)", "spin_in_ωB97M-V": "singlet", "spins_relaxed_in_DFT": ["singlet", "triplet"], "in_PBE0-D3(BJ)": {"ligands": [{"ligand": "CH3NC(CH3)NCH2", "count": 1, "distances_Å": {"Sc–C": [2.124], "Sc–N": [2.047, 2.311]}, "summed_bond_order": 1.7, "intrinsic_charge_e": -0.81}, {"ligand": "Me-amd", "count": 1, "distances_Å": {"Sc–N": [2.151, 2.162]}, "summed_bond_order": 0.93, "intrinsic_charge_e": -0.41}], "centre's_charge_e": {"intrinsic": 1.21, "Bader": 1.9}, "atoms_Å": "Sc 0.000 0.000 0.000; C 1.542 1.102 0.958; H 2.274 1.867 0.728; H 1.990 0.235 1.481; N 0.392 1.626 1.595; C -0.569 0.886 2.113; C -1.657 1.603 2.857; H -2.646 1.390 2.441; H -1.676 1.289 3.904; H -1.468 2.672 2.816; N -0.644 -0.459 1.888; C -1.545 -1.283 2.647; H -1.563 -2.287 2.220; H -1.226 -1.379 3.692; H -2.576 -0.909 2.653; C 0.641 -2.524 -2.291; H 1.274 -3.032 -1.564; H 1.269 -2.292 -3.160; H -0.119 -3.245 -2.617; N 0.072 -1.353 -1.684; C -0.737 -0.555 -2.379; C -1.097 -0.862 -3.800; H -1.555 -1.851 -3.862; H -1.782 -0.130 -4.219; H -0.194 -0.891 -4.414; N -1.181 0.510 -1.723; C -2.053 1.477 -2.332; H -1.615 1.947 -3.221; H -2.249 2.273 -1.614; H -3.023 1.053 -2.619"}}, {"species": "ScH(Me-amd)2", "spin_in_ωB97M-V": "singlet", "in_PBE0-D3(BJ)": {"ligands": [{"ligand": "Me-amd", "count": 2, "distances_Å": {"Sc–N": [2.16, 2.167]}, "summed_bond_order": 0.9, "intrinsic_charge_e": -0.43}, {"ligand": "H", "count": 1, "distances_Å": {"Sc–H": [1.846]}, "summed_bond_order": 0.79, "intrinsic_charge_e": -0.45}], "centre's_charge_e": {"intrinsic": 1.3, "Bader": 2.03}, "atoms_Å": "Sc 0.000 0.000 0.000; C 2.583 -0.236 -2.273; H 3.589 0.071 -1.961; H 2.146 0.606 -2.810; H 2.692 -1.055 -2.995; N 1.732 -0.575 -1.168; C 2.007 -1.571 -0.339; C 3.221 -2.440 -0.447; H 3.860 -2.155 -1.278; H 2.921 -3.483 -0.574; H 3.799 -2.386 0.478; N 1.108 -1.747 0.623; C 1.258 -2.784 1.602; H 1.289 -3.787 1.158; H 0.405 -2.759 2.282; H 2.161 -2.667 2.214; C -3.035 -1.158 1.164; H -2.518 -1.635 1.996; H -3.630 -1.933 0.664; H -3.737 -0.432 1.594; N -2.069 -0.553 0.294; C -2.438 0.084 -0.811; C -3.878 0.205 -1.204; H -4.009 0.771 -2.123; H -4.311 -0.789 -1.337; H -4.440 0.693 -0.405; N -1.434 0.593 -1.511; C -1.636 1.308 -2.739; H -2.230 2.221 -2.610; H -0.666 1.613 -3.132; H -2.119 0.700 -3.513; H 0.421 1.438 1.079"}}, {"species": "CH3NC(CH3)NCH2", "spin_in_ωB97M-V": "singlet", "in_PBE0-D3(BJ)": {"bond_lengths_Å": {"C–H": [1.09, 1.1], "C–N": [1.26, 1.41, 1.45], "C–C": [1.49]}, "atoms_Å": "C 0.000 0.000 0.000; H 0.338 0.836 0.622; H -0.428 0.242 -0.972; N 0.085 -1.205 0.350; C 0.632 -1.557 1.596; C -0.352 -1.574 2.720; H 0.131 -1.961 3.614; H -0.730 -0.567 2.913; H -1.211 -2.197 2.462; N 1.830 -1.924 1.765; C 2.731 -1.918 0.635; H 2.240 -2.145 -0.317; H 3.212 -0.939 0.535; H 3.522 -2.647 0.812"}}], "relaxed_again_in_plane_waves": {"method": "From the same search, relaxed in rev-vdW-DF2 with the spin held, and with vibrations by finite differences. Its entropy is harmonic, at 1 bar, with softer modes raised to 50 cm⁻¹.", "species": [{"species": "Sc(Me-amd)3", "in_rev-vdW-DF2": {"spin": "singlet", "entropy_at_298_K_J_per_mol_K": 779, "wavenumbers_cm⁻¹_(imaginary_as_negative)": "13 19 23 29 32 35 36 39 40 72 107 108 126 127 131 140 143 144 149 159 161 172 173 204 236 242 243 249 250 258 298 331 332 332 383 383 539 539 539 556 557 557 562 563 563 782 782 785 942 942 942 1004 1004 1004 1051 1053 1053 1075 1075 1075 1089 1090 1090 1111 1111 1113 1134 1135 1135 1189 1189 1201 1338 1338 1338 1376 1376 1388 1394 1395 1398 1415 1416 1416 1421 1421 1422 1440 1442 1443 1445 1445 1446 1447 1447 1450 1452 1453 1455 1463 1463 1463 1510 1510 1522 2860 2860 2864 2870 2873 2875 2898 2898 2903 2905 2910 2911 2949 2949 2949 2991 2992 2992 2999 2999 3000 3010 3010 3010 3051 3052 3052"}}]}, "run_times": ["search over shapes, conformers and spins, with the learned potential OrbMol-v2, 7 runs (30 to 46 atoms): 184 to 434 s each on 16 vCPUs (AMD EPYC, Intel Xeon).", "rev-vdW-DF2 relaxations and vibrations in plane waves, in the DFT code, 2 runs (46 atoms): 3,699 to 21,417 s each on 16 vCPUs (AMD EPYC, Intel Xeon).", "single points in four functionals in plane waves, in the DFT code, 11 runs (30 to 46 atoms): 99 to 388 s each on 16 vCPUs (AMD EPYC).", "PBE0-D3(BJ) relaxations and vibrations, in the DFT code, 7 runs (30 to 46 atoms): 209 to 3,521 s each on 16 vCPUs (AMD EPYC, Intel Xeon).", "single points in four functionals, with PBE0's charges and bond orders, in the DFT code, 10 runs (30 to 46 atoms): 118 to 442 s each on 16 vCPUs (AMD EPYC).", "survey of the ways to fall apart, with the learned potential OrbMol-v2 (46 atoms): 112 s on 16 vCPUs (AMD EPYC).", "search over shapes, conformers and spins, with the learned potential OrbMol-v2, 4 runs (11 to 16 atoms): 19 to 89 s each on 4 vCPUs (AMD EPYC, Intel Xeon).", "PBE0-D3(BJ) relaxations and vibrations, in the DFT code, 5 runs (1 to 16 atoms): 3 to 83 s each on 4 vCPUs (AMD EPYC).", "single points in four functionals, with PBE0's charges and bond orders, in the DFT code, 5 runs (1 to 16 atoms): 4 to 64 s each on 4 vCPUs (AMD EPYC).", "single points in four functionals in plane waves, in the DFT code, 5 runs (1 to 16 atoms): 71 to 137 s each on 8 vCPUs (AMD EPYC).", "search for a saddle point, with the learned potential OrbMol-v2, 4 runs (46 atoms): 873 to 3,097 s each on 16 vCPUs (AMD EPYC, Intel Xeon).", "PBE0-D3(BJ) saddle search and vibrations, in the DFT code, 3 runs (46 atoms): 633 to 2,007 s each on 16 vCPUs (AMD EPYC)."]}